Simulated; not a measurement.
{"formula": "Ce2Fe2O3S2", "space_group": "I4/mmm", "property": "electronic permittivity and Born charges", "method": {"name": "HSE06 perturbation theory, with the ions held, on the structure from r²SCAN, in its magnetic order and averaged over that order's domains", "program": "dft", "known_error": "In our tests of HSE06 on 15 magnetic insulators, beside four in which it gave no value or didn't finish, the electronic permittivity was typically 6% from the measured one, and no crystal's mean error was much over 10%, except in two compounds of Eu, whose values were 20 and 51% too high."}, "notes": ["HSE06, or a U, can also open a gap in a crystal that is really a metal, and an insulator's response then doesn't apply to it.", "The indices and the reflectance, at normal incidence, hold well below the gap and above the vibrations, and the polarisability is by Clausius and Mossotti's relation. A single permittivity is a mean over directions, and the single index and the reflectance follow from the mean electronic permittivity. The principal indices are listed lowest first, and the birefringence is their spread.", "Tensors have x along a and y in the plane of a and b, and a Born tensor is that of the atom at its site's listed position, with a row for each direction of the field. An element's sites are numbered in the structure's order.", "The structure's stability wasn't tested in HSE06.", "The remaining notes are on the crystal's structure and ground state.", "r²SCAN leaves the 4f electron of trivalent Ce at the Fermi level, which can make an insulator a metal. A partly filled 4f shell has several states in r²SCAN, and a calculation can end in one that is up to 0.1 eV per atom above the lowest.", "Without a U, r²SCAN can turn an insulating oxide or halide with moments into a metal.", "r²SCAN can give a metal moments that are too large, or that the real one lacks, and can choose the wrong order.", "r²SCAN puts the magnetic metals Cr, Fe and Co too low in energy beside many of their compounds, so this crystal's energy above the hull may be too high."], "caution": "Some of these results are doubtful; see the notes after them.", "values": {"electronic_permittivity": 5.93, "refractive_index": 2.44, "principal_refractive_indices": [2.34, 2.482, 2.482], "birefringence": 0.141, "reflectance_below_the_gap": 0.175, "electronic_polarisability_Å3_per_formula_unit": 20.5, "electronic_permittivity_tensor": [[6.16, 0, 0], [0, 6.16, 0], [0, 0, 5.48]], "born_charges_e": [{"site": "Ce", "mean": 4.43, "tensor": [[4.49, 0, 0], [0, 4.49, 0], [0, 0, 4.32]]}, {"site": "Fe", "mean": 2.17, "tensor": [[2.58, 0, 0], [0, 2.62, 0], [0, 0, 1.32]]}, {"site": "O1", "mean": -2.76, "tensor": [[-3.35, 0, 0], [0, -3.35, 0], [0, 0, -1.58]]}, {"site": "O2", "mean": -3.07, "tensor": [[-3.05, 0, 0], [0, -3.05, 0], [0, 0, -3.12]]}, {"site": "S", "mean": -2.16, "tensor": [[-2.37, 0, 0], [0, -2.37, 0], [0, 0, -1.73]]}]}, "structure": {"cell": {"a": 3.996, "c": 17.335}, "sites": [["Ce", "4e", 0, 0, 0.1792], ["Fe", "4c", 0, 0.5, 0], ["O", "2a", 0, 0, 0], ["O", "4d", 0, 0.5, 0.25], ["S", "4e", 0, 0, 0.4042]], "relaxed_in": "r²SCAN", "starting_structure": "a calculated one from the Materials Project"}, "ground_state": {"method": "r²SCAN", "program": "dft", "energy_above_hull_meV_per_atom": 67, "magnetic_order": "ferrimagnetic"}, "notes_on_the_results": {"notes": ["The field's first k-mesh was too coarse, so HSE06's response is from a finer one.", "The crystal has no gap in r²SCAN, and a separate run found one of 0.46 eV in HSE06. That gap is from a start with the d or f orbitals filled another way, which ends 16 meV per atom below the usual start, with no atom moved. A run from such a start needn't keep the magnetic order.", "The response's own runs had only the usual start, so they may be in a higher state than the one that has that gap.", "Where the gap without exact exchange is narrow or closed, as it is here, HSE06's electronic permittivity can be far off.", "The remaining notes are on the crystal's structure and ground state.", "A distortion to a lower symmetry shifts atoms by up to 0.04 Å, which is averaged out in the structure that is given."]}, "run_times": {"this_property": ["HSE06 single point (9 atoms, 60 k-points, spin-polarised): 8.2 min on 16 vCPUs (Intel Xeon).", "HSE06 DFPT permittivity and Born charges with their ground state, 2 runs (9 atoms, spin-polarised): 52 min (60 k-points) and 5.3 h (243 k-points) on 32 vCPUs (Intel Xeon).", "PBEsol+U single point, 4 runs (18 atoms, spin-polarised): from 74 s (24 k-points, light settings) to 2.5 min (36 k-points) on 4 vCPUs (Intel Xeon), summing to 7.1 min.", "PBEsol+U single point, 2 runs (spin-polarised): 87 s (9 atoms, 675 k-points) and 5.3 min (18 atoms, 405 k-points) on 16 vCPUs (Intel Xeon).", "PBEsol+U search for the lowest filling of the orbitals (18 atoms, 10 k-points, spin-polarised, light settings): 8.8 min on 16 vCPUs (Intel Xeon).", "PBEsol+U search for the lowest filling of the orbitals (18 atoms, 10 k-points, spin-polarised, light settings): 41 s on 4 vCPUs (Intel Xeon).", "PBEsol+U single point with band energies, 5 runs (9 atoms, 675 k-points, spin-polarised): from 64 s (bands at 11 k-points) to 1.9 min (bands at 428 k-points) on 16 vCPUs, summing to 6.6 min.", "HSE06 DFPT permittivity and Born charges with their ground state, with its SCF unconverged (9 atoms, 243 k-points, spin-polarised): 84 s on 32 vCPUs (Intel Xeon).", "Together these used 206 vCPU-hours."]}}